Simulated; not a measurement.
{"material": "amorphous SiO₂/largely crystalline HfO₂ with an oxide layer of Gd, at 10.9×10¹⁴ cations/cm²", "family": "thinner and thicker dipole layers between amorphous silica and largely crystalline hafnia", "design": {"dopant": "Gd", "codopant": null, "share": 50, "cations": 12}, "added_cations_1e14_per_cm2": {"Gd": 10.88}, "method": "Learned potentials made this structure. NEP89 quenched the two films, and PET-MAD relaxed them, and then, with every mass set to 25 u, melted the middle of the stack at 5000 K, held it at 3200 K for 4.5 ps, cooled it to 1400 K in 9 ps and then to 100 K, and relaxed it. r²SCAN in VASP at 420 eV (PAW, Γ point, dipole correction) then relaxed it for up to 12 steps, towards 0.12 eV/Å. Atoms tagged 0 stayed where the potentials put them, and those tagged 2 moved as one body. A threshold shift is the vacuum step of a blank, which is the same stack with a layer of HfO₂, less this stack's. The learned potential is poor for open 4f shells, so it melted Y in place of Gd, and only the DFT relaxation tells the two apart. There Gd is trivalent, with its 4f electrons held in the core, so their levels are left out of the gap. Our DFT code has no PAW file of Eu, Gd or Yb with 4f in the core, so VASP calculated these cells. The undoped ones are our DFT code's. The blank's layer has as many cations as this one. What HSE06 adds to the blank is taken from a blank with eight. No cell was tested for whether bonds still join the silica to the hafnia.", "check_against_measurements": "At this dose the method failed its check. With La, Al and Y, mean shifts from the blank were 0.37 V off, where predicting no shift gives 0.29, though the three came out in the measured order. From the stack with no layer, which wasn't the check's zero, they were 0.20 V off. The measured values were interpolated or scaled from other doses, and the other elements and quantities are unchecked at this one. Measured with Gd alone, in other stacks: about −0.35 V from a cap of unknown dose, though +0.11 V without the gate's silicon overlayer (Caraveo-Frescas et al., Applied Physics Letters, 2012).", "limits": "There is no silicon channel, gate metal or fixed charge, and the layer was put at the interface by hand. The potentials have no explicit long-range electrostatics. PET-MAD's energies favour large dipoles more than r²SCAN's do, so it probably exaggerates differences between layers. The slab's free faces can set its gap. The melt's height is fixed by an assumed volume for each oxide, which the added thickness mostly repeats.", "note": "This is one small glass. Its step scatters from glass to glass by 0.6 to 1.2 V, depending on the layer, so only the mean of many is a prediction. A state's shares are of its weight inside VASP's PAW spheres, and another division would give other shares.", "zero_of_the_shifts": "The blank only adds HfO₂ to HfO₂, which should shift nothing, yet its vacuum step lies 0.41 ± 0.05 V from that of the stack with no layer, for an unknown cause. So the zero of these shifts is unsure by about that much, and those from the blank were mostly more negative than the measured ones.", "threshold_shift_of_all_cells_V": {"mean": -0.701, "standard_error": 0.078, "cells": 128, "mean_from_the_stack_with_no_layer": -0.291}, "r2SCAN": {"vacuum_step_hafnia_less_silica_eV": -0.662, "slab_gap_eV": 4.312, "highest_filled_state_shares": {"O": 0.89, "Si": 0.0, "Hf": 0.02, "Gd": 0.09}, "lowest_empty_state_shares": {"O": 0.2, "Si": 0.02, "Hf": 0.37, "Gd": 0.41}, "threshold_shift_V": -1.094, "largest_force_left_eV_per_angstrom": 0.215, "dopants": {"Gd": {"effective_coordination_number": 5.67, "oxygen_bond_angstrom": 2.302, "share_of_its_oxygens_on_Si": 0.49, "share_of_its_oxygens_on_Hf": 0.47}}, "Si_O_Si_bridges": 39, "oxygens_on_one_Si": 18, "O_O_bonds": 0}, "structure_from_the_learned_potentials": {"cell_angstrom": [10.5, 10.5, 31.0], "elements": "O O O O O O O O O Si O O Si Si O Si Si Si O O O O O O O Si O O O O O Si O O O O O O O O O O Si Si Si O Si O O O Si O O O Si Si O O Si Si Si O Si O Si Si O O Si O Si Si O Hf O O Hf Hf Hf O O Hf Hf O O O O Hf O O O O Hf Hf Hf Hf Hf O O O O Hf Hf O O O Hf O Hf O O O Hf Hf O O Hf O O Hf O Hf O O O Hf Hf O O O O O O Hf O O O O O O O O O O Gd O Gd O Gd Gd O Gd Gd Gd O O Gd O O Gd O O O Gd O O O Gd O Gd O O O O", "tags": "011011101101010001010010001001110010000111001101111111010001000001001111211122121221111211221111112221122222122211212222221212211111221222121111111111111111111111111111111111", "positions_angstrom": [[2.528, 2.356, 7.977], [2.829, 8.629, 10.812], [8.838, 9.65, 11.269], [9.384, 2.866, 5.704], [4.249, 2.049, 10.727], [0.495, 4.353, 12.056], [7.246, 6.977, 13.628], [5.701, 1.542, 8.362], [6.857, 2.038, 10.646], [1.668, 7.741, 10.129], [9.777, 0.232, 5.974], [1.518, 6.319, 10.958], [1.121, 2.605, 8.751], [1.299, 8.685, 15.205], [4.651, 5.591, 5.434], [5.046, 5.304, 8.589], [5.757, 1.38, 6.75], [9.167, 8.933, 9.875], [10.267, 6.33, 7.79], [7.217, 1.707, 13.338], [6.161, 8.542, 8.092], [0.676, 4.146, 8.594], [8.02, 10.155, 14.85], [8.3, 8.687, 6.422], [2.06, 7.514, 8.575], [2.782, 2.344, 6.358], [4.355, 9.768, 12.701], [6.246, 7.569, 5.649], [6.214, 5.723, 7.557], [2.954, 0.791, 14.206], [0.138, 8.247, 10.15], [10.48, 5.764, 11.368], [2.756, 3.814, 5.671], [6.211, 10.37, 6.275], [1.261, 7.134, 15.638], [10.495, 1.789, 7.91], [9.468, 9.701, 8.428], [2.093, 6.323, 6.265], [4.251, 1.66, 6.136], [7.909, 7.816, 9.744], [1.025, 2.3, 10.338], [5.279, 6.535, 9.652], [6.706, 8.83, 6.595], [8.045, 3.649, 6.291], [4.227, 8.497, 11.69], [7.003, 4.084, 12.278], [3.29, 5.213, 6.253], [0.015, 8.198, 18.179], [1.113, 2.012, 12.836], [5.572, 8.693, 10.767], [3.756, 9.88, 14.226], [5.451, 3.973, 9.415], [9.282, 2.13, 14.97], [10.064, 6.707, 12.586], [1.117, 7.121, 7.304], [7.888, 1.282, 14.776], [1.428, 1.684, 5.71], [7.371, 4.934, 5.462], [9.78, 4.975, 8.556], [0.242, 2.757, 11.716], [6.162, 5.963, 5.952], [6.855, 2.518, 6.314], [9.676, 9.382, 6.858], [8.59, 4.231, 7.731], [10.389, 1.69, 6.278], [6.273, 7.875, 9.55], [3.717, 4.89, 7.783], [0.492, 8.458, 6.612], [7.554, 2.613, 11.994], [9.495, 5.378, 10.121], [5.508, 2.368, 9.779], [7.275, 6.404, 15.148], [3.557, 9.059, 25.566], [5.342, 6.784, 21.549], [10.493, 5.37, 21.773], [6.967, 1.623, 16.111], [1.808, 2.658, 25.135], [1.809, 7.907, 25.133], [3.605, 4.181, 19.698], [7.06, 6.618, 25.502], [7.045, 5.176, 17.945], [3.557, 5.243, 24.035], [5.308, 7.906, 25.134], [1.941, 0.401, 19.518], [0.041, 5.494, 17.864], [4.238, 2.879, 15.831], [7.423, 0.391, 21.435], [0.062, 10.494, 24.034], [0.082, 7.916, 21.74], [2.436, 3.016, 18.495], [0.056, 3.809, 25.559], [5.307, 9.374, 23.746], [2.079, 1.462, 21.466], [6.944, 4.5, 19.853], [6.762, 9.375, 20.248], [2.676, 3.655, 16.535], [8.783, 7.044, 21.5], [8.429, 3.295, 20.512], [0.059, 6.619, 25.502], [3.56, 1.369, 25.508], [1.809, 4.123, 23.744], [0.683, 1.751, 18.473], [3.642, 9.601, 19.56], [8.811, 9.378, 23.742], [1.811, 1.396, 23.554], [8.812, 6.648, 23.547], [8.808, 2.656, 25.128], [0.059, 9.061, 25.559], [10.305, 4.482, 19.702], [7.056, 3.807, 25.555], [5.305, 1.394, 23.548], [7.06, 1.368, 25.498], [9.045, 1.485, 21.162], [1.659, 6.636, 21.457], [5.308, 6.646, 23.55], [9.792, 3.171, 18.171], [5.307, 2.657, 25.129], [8.808, 4.126, 23.74], [8.814, 1.398, 23.546], [0.058, 5.242, 24.033], [1.811, 6.645, 23.55], [7.059, 10.491, 24.033], [0.161, 0.394, 21.875], [3.558, 3.81, 25.561], [4.898, 8.504, 20.671], [7.058, 5.243, 24.033], [3.558, 10.492, 24.039], [1.774, 5.363, 19.822], [1.476, 4.533, 15.171], [3.362, 0.008, 21.717], [3.284, 2.994, 21.185], [5.168, 5.773, 19.796], [1.811, 9.371, 23.742], [8.81, 7.909, 25.13], [0.556, 2.647, 20.419], [3.558, 6.618, 25.505], [0.059, 1.368, 25.505], [5.306, 4.124, 23.739], [5.46, 3.329, 19.071], [7.059, 9.059, 25.559], [6.946, 5.427, 21.775], [3.537, 5.798, 21.884], [6.995, 8.004, 21.834], [5.389, 10.442, 18.969], [8.739, 7.055, 17.864], [9.171, 2.493, 11.722], [0.208, 9.318, 20.038], [8.717, 5.849, 19.814], [1.763, 7.002, 17.906], [2.067, 5.978, 13.571], [8.691, 5.819, 15.691], [0.723, 0.91, 14.767], [3.343, 2.3, 12.624], [10.005, 4.101, 16.133], [9.605, 0.684, 19.357], [6.806, 8.332, 18.457], [6.4, 9.885, 16.705], [2.153, 8.077, 20.11], [6.909, 7.604, 16.19], [5.311, 6.789, 17.712], [3.577, 4.424, 13.146], [1.099, 2.228, 16.501], [4.854, 9.77, 15.369], [8.813, 8.59, 13.142], [1.367, 9.883, 16.27], [3.578, 5.244, 17.514], [8.661, 8.554, 20.122], [5.551, 5.443, 12.96], [6.066, 5.271, 15.233], [5.998, 3.465, 16.799], [3.723, 8.268, 18.006], [4.134, 7.088, 12.49], [2.693, 8.621, 14.296], [0.154, 9.218, 14.144]]}, "structure_after_r2SCAN": {"cell_angstrom": [10.5, 10.5, 31.0], "elements": "O O O O O O O O O Si O O Si Si O Si Si Si O O O O O O O Si O O O O O Si O O O O O O O O O O Si Si Si O Si O O O Si O O O Si Si O O Si Si Si O Si O Si Si O O Si O Si Si O Hf O O Hf Hf Hf O O Hf Hf O O O O Hf O O O O Hf Hf Hf Hf Hf O O O O Hf Hf O O O Hf O Hf O O O Hf Hf O O Hf O O Hf O Hf O O O Hf Hf O O O O O O Hf O O O O O O O O O O Gd O Gd O Gd Gd O Gd Gd Gd O O Gd O O Gd O O O Gd O O O Gd O Gd O O O O", "tags": "011011101101010001010010001001110010000111001101111111010001000001001111211122121221111211221111112221122222122211212222221212211111221222121111111111111111111111111111111111", "positions_angstrom": [[2.528, 2.356, 7.977], [2.746, 8.687, 10.792], [8.86, 9.772, 11.222], [9.384, 2.866, 5.704], [4.477, 1.997, 10.844], [0.528, 4.289, 11.959], [7.156, 6.802, 13.213], [5.701, 1.542, 8.362], [7.08, 2.087, 10.427], [1.624, 7.746, 10.121], [9.777, 0.232, 5.974], [1.473, 6.303, 10.906], [1.121, 2.605, 8.751], [1.216, 8.445, 15.067], [4.651, 5.591, 5.434], [5.046, 5.304, 8.589], [5.757, 1.38, 6.75], [9.166, 8.989, 9.873], [10.267, 6.33, 7.79], [7.172, 1.423, 13.056], [6.161, 8.542, 8.092], [0.676, 4.146, 8.594], [8.215, 9.998, 14.608], [8.3, 8.687, 6.422], [2.06, 7.514, 8.575], [2.782, 2.344, 6.358], [4.321, 9.693, 12.71], [6.246, 7.569, 5.649], [6.214, 5.723, 7.557], [2.773, 0.479, 14.209], [0.101, 8.247, 10.145], [10.45, 5.683, 11.326], [2.756, 3.814, 5.671], [6.211, 10.37, 6.275], [1.119, 6.874, 15.394], [10.495, 1.789, 7.91], [9.468, 9.701, 8.428], [2.093, 6.323, 6.265], [4.251, 1.66, 6.136], [7.898, 7.864, 9.808], [1.098, 2.224, 10.295], [5.362, 6.502, 9.698], [6.706, 8.83, 6.595], [8.045, 3.649, 6.291], [4.166, 8.512, 11.618], [7.205, 3.918, 12.305], [3.29, 5.213, 6.253], [0.091, 7.756, 17.815], [1.288, 1.988, 12.787], [5.49, 8.759, 10.681], [3.697, 9.67, 14.234], [5.446, 3.991, 9.464], [9.171, 2.014, 14.656], [9.974, 6.593, 12.512], [1.117, 7.121, 7.304], [7.85, 1.081, 14.507], [1.428, 1.684, 5.71], [7.371, 4.934, 5.462], [9.78, 4.975, 8.556], [0.373, 2.684, 11.684], [6.162, 5.963, 5.952], [6.855, 2.518, 6.314], [9.676, 9.382, 6.858], [8.59, 4.231, 7.731], [10.389, 1.69, 6.278], [6.277, 7.914, 9.558], [3.717, 4.89, 7.783], [0.492, 8.458, 6.612], [7.699, 2.465, 11.877], [9.435, 5.342, 10.096], [5.607, 2.354, 9.781], [7.238, 6.208, 14.726], [3.589, 8.595, 25.074], [5.359, 6.278, 21.072], [10.527, 4.876, 21.306], [6.891, 1.348, 15.804], [1.84, 2.194, 24.644], [1.84, 7.443, 24.641], [3.655, 3.692, 19.198], [7.092, 6.154, 25.01], [7.107, 4.783, 17.49], [3.589, 4.779, 23.543], [5.34, 7.442, 24.642], [1.984, -0.027, 19.086], [-0.006, 5.1, 17.524], [4.221, 2.611, 15.046], [7.482, -0.099, 21.05], [0.093, 10.03, 23.543], [0.113, 7.394, 21.287], [2.49, 2.513, 18.013], [0.088, 3.345, 25.067], [5.338, 8.91, 23.254], [2.101, 1.033, 20.989], [6.972, 4.051, 19.371], [6.777, 8.886, 19.917], [2.689, 3.188, 16.064], [8.807, 6.559, 21.041], [8.443, 2.83, 20.042], [0.091, 6.155, 25.01], [3.591, 0.905, 25.016], [1.84, 3.659, 23.252], [0.708, 1.274, 17.975], [3.667, 9.154, 19.211], [8.842, 8.914, 23.25], [1.842, 0.932, 23.062], [8.843, 6.184, 23.056], [8.84, 2.192, 24.636], [0.091, 8.597, 25.068], [10.3, 3.995, 19.279], [7.087, 3.343, 25.063], [5.336, 0.93, 23.056], [7.091, 0.904, 25.007], [9.07, 1.038, 20.708], [1.697, 6.132, 20.997], [5.34, 6.182, 23.058], [9.849, 2.727, 17.736], [5.338, 2.193, 24.637], [8.839, 3.662, 23.249], [8.845, 0.934, 23.054], [0.089, 4.778, 23.542], [1.842, 6.181, 23.058], [7.09, 10.027, 23.541], [0.183, -0.032, 21.425], [3.59, 3.346, 25.069], [4.904, 8.034, 20.303], [7.089, 4.779, 23.541], [3.59, 10.028, 23.547], [1.824, 4.867, 19.356], [1.587, 4.346, 14.927], [3.373, -0.44, 21.257], [3.329, 2.532, 20.699], [5.19, 5.304, 19.309], [1.843, 8.907, 23.25], [8.841, 7.445, 24.638], [0.578, 2.17, 19.957], [3.59, 6.154, 25.013], [0.09, 0.904, 25.013], [5.337, 3.66, 23.247], [5.506, 2.888, 18.557], [7.09, 8.595, 25.067], [6.958, 4.931, 21.3], [3.566, 5.311, 21.414], [7.02, 7.483, 21.399], [5.434, 9.996, 18.663], [8.751, 6.695, 17.482], [9.322, 2.3, 11.708], [0.252, 8.884, 19.651], [8.716, 5.37, 19.392], [1.803, 6.509, 17.562], [2.189, 5.91, 13.375], [8.628, 5.538, 15.221], [0.492, 0.608, 14.371], [3.585, 2.138, 12.828], [10.019, 3.862, 15.731], [9.605, 0.257, 18.907], [6.777, 7.854, 18.136], [6.5, 9.624, 16.555], [2.22, 7.611, 19.728], [7.045, 7.453, 15.774], [5.337, 6.431, 17.19], [3.674, 4.38, 12.829], [1.067, 1.921, 16.043], [4.848, 9.609, 15.32], [8.751, 8.437, 12.962], [1.086, 9.68, 16.103], [3.727, 4.661, 17.07], [8.677, 8.087, 19.695], [5.573, 5.343, 12.324], [5.92, 5.233, 14.908], [5.933, 3.27, 16.282], [3.724, 7.863, 17.607], [4.079, 7.058, 12.303], [2.737, 8.338, 14.342], [0.239, 8.906, 13.828]]}, "run_times": ["melt and quench of 2 cells with the learned potential PET-MAD, 64 runs (174 atoms): 2,160 to 6,438 s each on 4 vCPUs (AMD EPYC, Intel Xeon).", "r²SCAN relaxation in VASP, 128 runs (174 atoms): 1,332 to 7,507 s each on 16 vCPUs (AMD EPYC, Intel Xeon).", "HSE06 single point in VASP, 4 runs (174 atoms): 1,498 to 1,744 s each on 16 vCPUs (AMD EPYC)."]}